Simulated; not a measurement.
{"formula": "Ag2HgI4", "space_group": "I-4", "property": "lattice thermal conductivity", "of": {"temperature_K": 300}, "method": {"name": "the phonons' Boltzmann equation with three-phonon, four-phonon and isotope scattering, and wave-like tunnelling between branches, on forces from r²SCAN+rVV10", "program": "The DFT code, phono3py 4.13 and FourPhonon 1.3, with our own scripts for the force constants", "known_error": "In our tests near 300 K, some in PBEsol, crystals that were too anharmonic for this method or had imaginary modes came out at 0.3 to 4 times the measured value."}, "notes": ["An element's sites are numbered in the order in which the structure lists them.", "Wavevectors q are in the reciprocal axes of the conventional cell.", "The values leave out spin–orbit coupling.", "The remaining notes are on the crystal's structure and ground state.", "r²SCAN+rVV10 puts Cu's and Ag's filled d levels too high, so such a compound's gap is typically 1 to 2 eV too narrow, and can close.", "With spin–orbit coupling a gap in r²SCAN+rVV10 is usually too narrow, so it needn't be nearer the real one than the gap without."], "caution": "Some of these results are doubtful; see the notes after them.", "values": {"conductivity_W_per_m_K": null}, "structure": {"cell": {"a": 6.344, "c": 12.636}, "sites": [["Ag", "2a", 0, 0, 0], ["Ag", "2c", 0, 0.5, 0.25], ["Hg", "2b", 0, 0, 0.5], ["I", "8g", 0.23, 0.2703, 0.635]], "relaxed_in": "r²SCAN+rVV10", "starting_structure": "a measured one from the Crystallography Open Database"}, "ground_state": {"method": "r²SCAN+rVV10", "program": "dft", "energy_above_hull_meV_per_atom": 5, "magnetic_order": "none"}, "notes_on_the_results": {"notes": ["The conductivity isn't settled, since in displacements as large as thermal motion's at 300 K the cubic forces are 33.4% of the harmonic ones, and we trust force constants of the lattice at rest only up to 30%. The fitted force constants give no imaginary phonon.", "Its phonons' widths are on average 12.1% of their frequencies, where we trust this perturbation theory only up to 8%. Without four-phonon scattering, whose calculated rates are unsure once they are so high, the mean width would be 7.2%. The solution itself came to 0.28 W/(m K), as a mean over directions. That and the figures below may be far off, and count as no values. In our tests, crystals that were too anharmonic mostly came out at 0.4 to 0.9 times their measured conductivities, but CuI at 4 times. The force constants were fitted to the forces in 206 randomly displaced supercells, with Born charges found by perturbation theory with r²SCAN.", "By direction, the solution came to 0.30 W/(m K) in the plane of a and b, and 0.24 along c.", "The heat capacity is 1.12 MJ/(m³ K). In displacements as large as classical thermal motion's, the cubic forces are 33% of the harmonic ones. The strongest bonds set that figure, which says little of a loosely held atom. Over all the modes, most of which carry little heat, the phonons' widths are on average 12.1% of their frequencies, and would be 7.2% without four-phonon scattering. Four-phonon collisions make 40% of the scattering of those that carry the heat.", "Half of the heat is carried by phonons below 14 cm⁻¹, and nine tenths below 32, in a spectrum that reaches 134 and whose widest gap runs from 49 to 79. Half is carried by free paths of over 7.9 nm, in modes that hold 0.86% of the heat capacity. Half is carried by phonons that are faster than 0.89 km/s, and half by those that live longer than 7.0 ps. These medians follow whichever modes still carry the heat, so more scattering can raise them.", "By frequency, in steps of 5 cm⁻¹ from zero, the shares of the heat are 7, 25, 22, 19, 9, 6, 6 and 2%, with 5% above 40. By branch, counted from the lowest at each wavevector, the first 6 carry 27, 32, 19, 3, 4 and 4%, and the other 15 together 10%.", "These are the 8 modes with the largest shares of the heat on this mesh of 1,694 wavevectors, each with its number of equivalent wavevectors, its frequency, speed and lifetime, and their joint share: branch 2 at q = (1/11, 0, 1/7), ×8, 8 cm⁻¹, 1.3 km/s, 27 ps, 3.3%; branch 3 at q = (1/11, 0, 0), ×4, 10 cm⁻¹, 2.0 km/s, 19 ps, 3.3%; branch 3 at q = (1/11, 0, 1/7), ×8, 13 cm⁻¹, 1.9 km/s, 12 ps, 3.1%; branch 2 at q = (1/11, 1/11, 1/7), ×8, 7 cm⁻¹, 1.2 km/s, 28 ps, 2.5%; branch 2 at q = (1/11, 0, 0), ×4, 5 cm⁻¹, 1.0 km/s, 50 ps, 2.4%; branch 1 at q = (1/11, 0, 1/7), ×8, 4 cm⁻¹, 0.81 km/s, 51 ps, 2.3%; branch 3 at q = (0, 0, 1/7), ×2, 7 cm⁻¹, 1.9 km/s, 36 ps, 2.1%; branch 1 at q = (1/11, 0, 0), ×4, 5 cm⁻¹, 0.99 km/s, 45 ps, 2.0%. The modes nearest Γ also stand for the longer waves that the mesh misses, so their shares, and those of the lowest frequencies, depend on the mesh. The four-phonon rates are sampled at random, so the lifetime and share of a mode that is scattered mostly that way can be far off.", "It would be 57% higher without four-phonon scattering, the same with one isotope of each element, and 1% lower by relaxation times, which treat every collision as resisting the flow. Tunnelling between modes gives 37% of it, or 0.10 W/(m K), which is left out of the shares of the heat above. Our own correction for the longest sound waves, which phono3py's mesh samples poorly, gives 7% of the conductivity. In grains of 100 nm, whose walls scatter every phonon, it is 0.26 W/(m K), or 93% as much. That includes 0.10 W/(m K) of tunnelling, which was calculated again with the walls' scattering added to the modes' widths. Of the heat in those grains, tunnelling aside, half is carried below 15 cm⁻¹ and nine tenths below 33, and the lowest three branches carry 75%. With tunnelling, the conductivity within such a grain is 0.28 W/(m K) along a, 0.28 along b and 0.21 along c. Tunnelling isn't calculated again for the mean values without four-phonon scattering and with one isotope of each element, but is held at 0.10 W/(m K).", "By the fitted force constants, the lowest optical mode at Γ is 23 cm⁻¹, moving the atoms mostly perpendicular to c, with 42% of its kinetic energy on Ag (29% on Ag2 and 13% on Ag1), 41% on I and 17% on Hg; and the lowest mode of the waves that double the cell, at q = (1/2, 1/2, 0), is 15 cm⁻¹, moving the atoms mostly perpendicular to c, with 40% of its kinetic energy on Hg, 36% on I and 24% on Ag (24% on Ag1). Under 40 cm⁻¹ the fit can be off by tens of cm⁻¹, and can hide a weak instability. A mode can be low because its atoms are heavy, so these shares needn't show which atom is held most loosely.", "At 300 K its phonons are strongly damped. Heat then also shifts their frequencies, which is left out, and can change the value by a third or more.", "A separate calculation of its harmonic spectrum, by frozen waves, found no imaginary mode at its own wavevectors."]}, "run_times": {"this_property": ["Drawing of randomly displaced supercells: 1 s on 4 vCPUs (AMD EPYC).", "r²SCAN+rVV10 single point, 182 runs: from 6 s (21 atoms, 12 k-points) to 23 s (35 atoms, 16 k-points) on 16 vCPUs (AMD EPYC), summing to 39 min.", "r²SCAN+rVV10 single point, 28 runs (21 atoms, 9 k-points): 20 to 27 s each on 4 vCPUs (AMD EPYC), summing to 11 min.", "r²SCAN DFPT permittivity and Born charges with their ground state (7 atoms, 75 k-points, further k-points of its own for the field's response): 31 s on 16 vCPUs (AMD EPYC).", "phono3py and FourPhonon, phonon Boltzmann transport with three-phonon scattering and randomly sampled four-phonon processes, after a fit of force constants to given forces (7 atoms, 1,694 three-phonon q-points): 4.2 min on 16 vCPUs (AMD EPYC).", "Together these used 12 vCPU-hours."]}}